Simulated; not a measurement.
{"formula": "Ba2Mg3Pd2", "space_group": "C2/m", "property": "orbital make-up of the electronic states", "method": {"name": "r²SCAN, with Löwdin's projections of the states", "program": "our DFT code", "known_error": "In our tests on 61 crystals, our DFT code and VASP agreed within 0.05 eV on a centre and 1 point on a share nine times in ten, but another choice of orbitals often changes a share by 10 to 60% of itself, and typically moves a centre by 0.1 eV, or by 0.3 for an early metal's d and 0.7 for a metal's p."}, "notes": ["Our DFT code projects the states on free atoms' orbitals, made orthogonal by Löwdin's method, and our own script averages over energy, so counts and shares are approximate.", "A shell's centre is the mean energy of the middle 80% of its filled states, over all its element's atoms, and its marks are the means around their 10% and 90% points. Its count includes its share of the bonds, so a formally empty shell has one too.", "Energies are from the Fermi level, and states are counted down to −12 eV, or −17 for Ba 5p. A shell may have gaps between its marks, so its centre is a mean and needn't be a level. Weight in a distant band can pull a mark far out, and the centre too.", "Densities of states are of both spins, and are converged to about 5%, except beside narrow peaks and in dips. Those at the Fermi level are averaged over about 0.1 eV, so beside a steep edge they take in its tail.", "The empty d shell of Ba is projected on for the shares, and not for the counts.", "The d shell of Ba is wide enough to take in part of the neighbours' states, so its weight at the Fermi level can be too high.", "These states are calculated without spin–orbit coupling, which would split Ba 5p."], "caution": "Some of these results are doubtful; see the notes after them.", "values": {"filled_shells": {"Ba 5p": {"electrons_per_atom": 6.0, "centre_eV": -14.06, "lower_mark_eV": -14.3, "upper_mark_eV": -13.9}, "Pd 4d": {"electrons_per_atom": 9.7, "centre_eV": -2.87, "lower_mark_eV": -3.5, "upper_mark_eV": -2.4}}, "states_at_the_fermi_level_per_eV_per_atom": 0.51, "mean_states_per_eV_per_atom_in_ranges_from_the_fermi_level": {"−1.5 to 0 eV": 0.45, "−0.3 to 0 eV": 0.49, "0 to 0.3 eV": 0.55, "0 to 1.5 eV": 0.68}, "shares_at_the_fermi_level_percent": {"Ba 5d": 47, "Pd 4d": 6, "the rest": 47}, "states_at_the_fermi_level_per_eV_per_atom_of_its_element": {"Ba 5d": 0.84, "Pd 4d": 0.11}}, "structure": {"cell": {"a": 11.862, "b": 4.416, "c": 8.251, "beta": 117.53}, "sites": [["Ba", "4i", 0.3632, 0, 0.231], ["Mg", "2a", 0, 0, 0], ["Mg", "4i", 0.1531, 0, 0.4265], ["Pd", "4i", 0.3692, 0, 0.7885]], "relaxed_in": "r²SCAN", "starting_structure": "a calculated one from the Alexandria database"}, "ground_state": {"method": "r²SCAN", "program": "our DFT code", "energy_above_hull_meV_per_atom": 25, "magnetic_order": "none"}, "notes_on_the_results": {"notes": ["Within 1.5 eV of the Fermi level the density of states, per eV and atom and averaged over about 0.1 eV, is highest (0.94) at +1.20 eV. Within 1.5 eV of the Fermi level it is lowest (0.36) at the lower end of that range.", "The rest of the states lies in shells that aren't named, such as most elements' outer s, or in no orbital, as between the atoms. At the Fermi level it is so large that the named shells are a poor description. Most metals' empty p shells aren't projected on, so their neighbours' counts and shares take in part of that weight."]}, "run_times": {"this_property": ["Our DFT code, r²SCAN single point with density of states, 2 runs (7 atoms, 9×9×9 k-mesh, 17×17×17 k-mesh for the density of states): 67 to 70 s each on 16 vCPUs (AMD EPYC).", "Of these, the runs added for the analysis of the shells (methods run: r²SCAN) used 18 vCPU-minutes.", "Of these, the runs added for the analysis of the Fermi level (methods run: r²SCAN) used 19 vCPU-minutes.", "A calculation may also rest on runs that weren't added for it."]}}